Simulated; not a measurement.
{"formula": "CsYHgSe3", "space_group": "Cmcm", "property": "an insulator's quasiparticle gap, as photoemission measures it", "method": {"name": "a repeat of G₀W₀, starting from the crystal as relaxed in r²SCAN+rVV10", "program": "VASP 6.6.1", "settings": {"start": "r²SCAN"}, "as_run": ["G₀W₀ was repeated only on a coarser k-mesh and with the smaller bases, with no estimate of the repeat's own error. The corrections for finer meshes and for the largest basis are our DFT code's in both results, and are unchecked."], "by_quantity": ["band gap, least direct gap: G₀W₀ from r²SCAN"], "the_first_calculation_in_general": "One step of many-body perturbation theory corrects a starting functional's band edges for screened exchange and correlation. Excitons, phonons and spin–orbit coupling, which usually lower absorption edges, are left out. Started from r²SCAN it averaged 0.1 eV above 24 simple solids' measured gaps, and started from HSE06 0.3, scattering by 0.2. From r²SCAN, shallow filled d levels left gaps too narrow, by 1.4 eV in CuCl and 0.5 in ZnO, probably partly because our basis is incomplete. Our DFT code calculates the quasiparticle levels. Our own scripts extrapolate them in plane waves and k-points, interpolate the corrections onto the crystal's denser bands, and for heavy atoms may estimate spin–orbit coupling from its effect in r²SCAN."}, "notes": ["VASP repeated G₀W₀ from r²SCAN on the ground state's structure, with its own PAW files, on 4 k-points. VASP also repeated the runs that extrapolate the basis, up to a cutoff of 165 eV in the screening, on a coarse mesh. The corrections for finer meshes and higher cutoffs are our DFT code's."], "caution": "Some of these results are doubtful; see the notes after them.", "structure": {"cell": {"a": 4.237, "b": 15.836, "c": 11.044}, "sites": [["Cs", "4c", 0, 0.2563, 0.25], ["Y", "4a", 0, 0, 0], ["Hg", "4c", 0, 0.549, 0.25], ["Se", "4c", 0, 0.9401, 0.25], ["Se", "8f", 0, 0.3777, 0.5401]], "relaxed_in": "r²SCAN+rVV10", "starting_structure": "a measured one from the Crystallography Open Database"}, "values": {"band_gap_by_G₀W₀_from_r²SCAN_in_eV": 2.88, "least_direct_gap_by_G₀W₀_from_r²SCAN_in_eV": 2.88, "excess_of_the_least_direct_gap_over_the_band_gap_by_G₀W₀_from_r²SCAN_in_eV": 0}, "notes_on_the_results": {"notes": ["Band gap by G₀W₀: 2.88 eV with VASP's runs in place of those of our DFT code, against 2.83 from our DFT code alone.", "G₀W₀ was repeated only on a coarser k-mesh and with the smaller bases, with no estimate of the repeat's own error. The corrections for finer meshes and for the largest basis are our DFT code's in both results, and are unchecked."]}, "run_times": {"this_calculation": ["VASP, G₀W₀@r²SCAN quasiparticle energies with their ground state, 2 runs (12 atoms, 4 k-points): 14 min (960 bands, 100 eV screening cutoff) and 15 min (1,024 bands, 105 eV screening cutoff) on 16 vCPUs.", "VASP, G₀W₀@r²SCAN quasiparticle energies with their ground state (12 atoms, 4 k-points, 1,920 bands, 165 eV screening cutoff): 27 min on 60 vCPUs (AMD EPYC).", "Together these used 35 vCPU-hours."]}}